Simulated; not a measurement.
{"formula": "Eu2In", "space_group": "Pnma", "property": "plasma frequency and Fermi velocity", "method": {"name": "r²SCAN", "program": "The DFT code and BoltzTraP2 26.3.1", "known_error": "In our tests on 28 metals, its plasma frequencies missed the measured ones by 13% in the median and were mostly too high, most of all in the magnets Fe and FeSn, at 1.7 and 2.6 times the measured."}, "notes": ["BoltzTraP2 interpolated the bands from 244 irreducible k-points. The sums over the Fermi surface are at 300 K, without spin–orbit coupling. The plasma frequency is Drude's, unscreened. All electrons are taken to have one mean free path λ, which isn't calculated. Correlations that make electrons heavier are left out.", "These are the figures of the magnetic order that is given, and can change much with that order.", "The remaining notes are on the crystal's structure and ground state.", "r²SCAN puts Eu's filled 4f levels too high, which narrows the gap of a compound of divalent Eu or closes it, and its volume can be 5% too small.", "r²SCAN can choose the wrong magnetic order in a metal."], "caution": "The crystal's structure or ground state is in some doubt; see the notes after the results.", "structure": {"cell": {"a": 7.241, "b": 5.487, "c": 10.211}, "sites": [["Eu", "4c", 0.0239, 0.25, 0.2067], ["Eu", "4c", 0.1886, 0.25, 0.577], ["In", "4c", 0.2263, 0.25, 0.9004]], "relaxed_in": "r²SCAN", "starting_structure": "a measured one from the Crystallography Open Database"}, "values": {"plasma_frequency_eV": 1.33, "rms_fermi_velocity_1e5_m_per_s": 1.26, "resistivity_times_mean_free_path_1e-16_ohm_m2": 38.0, "lowest_plasma_frequency_eV": 1.15, "highest_plasma_frequency_eV": 1.48, "resistivity_times_mean_free_path_along_best_axis_1e-16_ohm_m2": 30.9, "resistivity_times_mean_free_path_along_worst_axis_1e-16_ohm_m2": 52.2}, "ground_state": {"method": "r²SCAN", "program": "dft", "energy_above_hull_meV_per_atom": 0, "magnetic_order": "antiferromagnetic"}, "notes_on_the_results": {"notes": ["The plasma frequency is 1.48 eV along b, 1.34 along a and 1.15 along c, with a root mean square of 1.33. On their own k-mesh, these sums have 1.45 states per eV and atom at the Fermi level.", "The resistivity times λ is 30.9 × 10⁻¹⁶ Ω m² along b, 36.5 along a and 52.2 along c, with a harmonic mean of 38.0.", "The remaining notes are on the crystal's structure and ground state.", "Its volume ends 5% smaller than in the measured structure from which it began, which is beyond the usual error."]}, "run_times": {"this_property": ["r²SCAN single point with band energies, 5 runs (12 atoms, 240 k-points, spin-polarised): from 72 s (bands at 45 k-points) to 2.6 min (bands at 320 k-points) on 16 vCPUs (AMD EPYC), summing to 10 min.", "BoltzTraP2, band interpolation and Boltzmann transport, 3 runs (12 atoms, 56 bands): from 11 s (244 irreducible k-points) to 13 s (100 irreducible k-points) on 4 vCPUs (AMD EPYC), summing to 37 s.", "Together these used 2.8 vCPU-hours."]}}